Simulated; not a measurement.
{"title": "A matched pair for the selective deposition of Mo: Mo(CO)₆, with no inhibitor, on Mo(110) and on AlN", "precursor": "Mo(CO)₆ [hexacarbonylmolybdenum]", "co-reactant": "H₂ [hydrogen]", "series": ["Selective deposition: each precursor, with no inhibitor, on two surfaces. The first is bare Mo(110), and the second is AlN(0001), with NH₂ on three in four of the top Al atoms and NH₃ on the rest", "Selective deposition: Mo(CO)₆ [hexacarbonylmolybdenum], with no inhibitor, on two surfaces. The first is bare Mo(110), and the second is each member in turn"], "method": "Plane-wave PAW DFT, on periodic slabs. Learned potentials quenched any glass and proposed the poses and paths, and r²SCAN+rVV10 refined the lowest, so it gives the structures, bond lengths and charges. The other functionals' energies are single points on those structures, with hybrids only where the slab has a gap. A lower pose or path may exist, and only a few sorts of first reaction were searched.", "known_errors": "Such calculations failed our test of whether they predict a measured selectivity. A kinetic rule, which we fixed beforehand, turned their energies into a call of growth on one surface, on the other, or with no selectivity. It was right for 22 of 50 published cases (44%), where always saying “no selectivity” is right for 25. Of the 25 selective cases it got 6 and had 3 backwards, and it called 9 of the other 25 selective. Where all the functionals agreed it was right for 19 of 38. On 24 further cases it got 11, as does that same guess. This tests the slabs, the energies and that rule together, and says nothing of any one energy's accuracy. The simpler comparisons of rates that are given here weren't tested themselves, and neither they nor the methods' agreement should be read as a forecast of whether or where a film grows. Each surface is one small, ideal patch, which is taken to stay as it is. A rate is that of the most reactive site that was found, however scarce, so a face with few such sites can seem as reactive as one with many. Steps, grain boundaries, dirt, later reactions, the precursor's decomposition in the gas and the growth of nuclei are left out, so a ratio of first steps' rates isn't a film's selectivity. This method's transition states missed our check against measurements: r²SCAN+rVV10 put 18 of 19, mostly of small molecules on silicon and metals, lower against the gas than experiments do, and was off by 0.38 eV on average (76% of their mean size, or 3.7 decades in a rate at 250 °C), and rev-vdW-DF2 by 0.30 eV (59%). A second check judged r²SCAN+rVV10's mean errors by pass marks that we fixed beforehand. Its measurements are mostly of small molecules, and its desorptions mostly of weakly bound ones, near 200 K. The 55 free-energy barriers to desorption from metals were 22% off, mostly too high, which passes, but is no better than guessing one value for all (rev-vdW-DF2 was 30% off, mostly too low, and misses). Without Au and Ag r²SCAN+rVV10's error is 32%, which would miss. The 31 on bare oxides and graphite were 18% off, which passes (rev-vdW-DF2 was 29% off, and misses). The 20 prefactors of desorption were 1.5 decades off, mostly too high, which only just passes, but is no better than guessing one value for all. The 16 free-energy barriers to a first reaction on metals were 26% off, mostly too low, which misses (rev-vdW-DF2 was 26% off, mostly too low, and misses). The 14 free-energy barriers to a layer's decomposition on metals were 51% off, mostly too high, which misses, and is no better than guessing one value for all (rev-vdW-DF2 was 50% off, and misses). The worst was four times too high, in a perfect layer that left its fragments no free site, and 3 more layers gave no value. The 10 chances that a precursor reacts at a collision were 4.2 decades off, too high in 8, which misses, and is no better than guessing one value for all (rev-vdW-DF2 was 4.0 decades off, too high in 8, and misses). About half of those references are our estimates from the dose that saturates a face, whereas the calculation is for its best site. The 12 chances that H₂ or CH₄ reacts at a collision with a metal were 1.6 decades off, too high in 12, which passes (rev-vdW-DF2 was 1.0 decades off, too high in 10, and passes). The 43 full layers' densities were 27% off, which misses. On metals the outcome was right for 42 of 43 molecules that react on heating, and 18 of 27 that leave whole, which misses. Another 5 of its slowest cases hadn't ended. No rate was checked for a precursor of Mo, Ru or Hf, on a native oxide, or for any precursor on a layer.", "definitions": "Energies are electronic ones, in eV, with no zero-point term. A binding energy, a top and a reaction energy count from the surface and the molecule apart, and are negative where they lie lower. A reaction's top is its highest saddle, or what stands in for one, and its products may lie higher still. Its barrier is that top above the whole molecule's bound state, as it's given. No barrier was searched between that state and the gas or a path's start, so the desorption barrier is taken as the binding's size. A reaction's values are those of the site where its path was followed, and its product may lie lower at another. A table of the fastest reaction's rates takes each method's own fastest at each temperature. A star marks what is bound to the surface, and ·H a molecule or ligand that has taken up a hydrogen.", "rates": {"about": "Rates are by transition-state theory, from each named method's energies on r²SCAN+rVV10's structures, with a value for each temperature. The spread is the range of the methods' logarithms. rev-vdW-DF2 and optB88-vdW are close kin, so their agreement shows little. Gases are ideal, with their translation, rigid rotation, symmetry number and spin. Calculated vibrations are r²SCAN+rVV10's harmonic ones, of the whole molecule and of the surface's light atoms that it engages. A small imaginary one counts as real, and any under 50 cm⁻¹ is raised to that. Every site is taken to cover 0.2 nm², to match the calculated one, to ignore its neighbours and to trap each molecule that strikes it while it's empty. Desorption follows from that by detailed balance. “At once” marks a constant over kT/h, about 10¹³ s⁻¹, where this theory fails and no spread is given. A reaction's rate is how fast an unreacted site is converted for good, if that were its only reaction. A product can fall back until its by-product leaves, or until a further step uses it up, which is assumed to take a second. Only the time that a site spends unreacted is counted, so a rate can exceed that step's. An H atom that splits off an arriving molecule on a metal is assumed not to return. The rate includes the wait for a molecule, so it can't exceed the collisions, and methods that all reach that limit may still differ on the barrier. Tunnelling, other conformers and a weakly bound molecule's free gliding are left out, so the spread isn't the whole error. These are single steps on an ideal face, and not rates of growth.", "celsius": [150, 250, 350], "pressures_Pa": {"precursor": 10, "co-reactant": 100}}, "surfaces": {"Mo(110)": {"is": "bare Mo(110)", "work_function_eV": {"r²SCAN+rVV10": 4.74}}, "AlN": {"is": "AlN(0001), with NH₂ on three in four of the top Al atoms and NH₃ on the rest", "note": "The slab is undoped, so the field of the crystal's spontaneous polarisation isn't screened by carriers. Its lowest empty level lies at its back, which narrows its gap and can take an adsorbate's electron.", "slab's_band_edges_from_the_vacuum_eV": {"r²SCAN+rVV10": {"highest_filled": -5.23, "lowest_empty": -2.34}, "HSE06-D3(BJ)": {"highest_filled": -5.87, "lowest_empty": -2.4}}}}, "precursor_on_the_clean_surfaces": {"Mo(110)": {"cell": "1.12 nm², 64 atoms before the gas, 3×3 k-points and 540 eV", "doubts": ["Some of these results are doubtful; see the notes after them."], "whole_molecule": {"held_by": "9 bonds between its C and the face's Mo, 4 bonds between its Mo and the face's Mo and 5 bonds between its O and the face's Mo", "shortest_distances_Å": {"its C to the face's Mo": 2.02, "its Mo to the face's Mo": 2.69, "its O to the face's Mo": 2.12}, "its_most_stretched_bond": "Mo–C, by 22%", "bader_charge_of_the_bound_molecule_e": -3.18, "binding_energy_eV": {"r²SCAN+rVV10": -5.35, "rev-vdW-DF2": -4.77, "optB88-vdW": -4.51, "spread": "0.84 eV (16%)"}, "vibrations": "calculated", "desorption": {"log10_prefactor_per_second_at_250_C": 20.0, "log10_rate_constant_per_second": {"r²SCAN+rVV10": [-44.3, -32.0, -23.7], "rev-vdW-DF2": [-37.4, -26.4, -19.0], "optB88-vdW": [-34.3, -23.9, -16.9], "spread": [10.0, 8.1, 6.8]}}}, "fastest_reaction_by_r²SCAN+rVV10_at_250_C": {"equation": "Mo(CO)₆ → Mo(CO)₅* + CO*", "doubts": ["Some of these results are doubtful; see the notes after them."], "sort": "scission of its Mo–CO bond", "lengths_at_its_top_Å": {"Mo–C, parting": 2.7}, "bader_charge_of_the_gas's_atoms_at_its_end_e": -3.06, "barrier_eV": {"r²SCAN+rVV10": 0.04, "rev-vdW-DF2": 0.15, "optB88-vdW": 0.19, "spread": "0.15 eV"}, "top_eV": {"r²SCAN+rVV10": -5.31, "rev-vdW-DF2": -4.62, "optB88-vdW": -4.32, "spread": "0.99 eV (19%)"}, "reaction_energy_eV": {"r²SCAN+rVV10": -5.92, "rev-vdW-DF2": -5.3, "optB88-vdW": -5.03, "spread": "0.89 eV (15%)"}, "vibrations": "calculated", "log10_prefactor_per_second_at_250_C": 12.5, "notes_on_the_results": {"doubts": ["One of its bonds parts where no saddle was located, so its saddle is that of another stage.", "Its reaction energy is that of a lower form of the product, to which no way was calculated."]}}, "log10_rate_of_the_fastest_reaction_per_site_per_second": {"r²SCAN+rVV10": [4.2, 4.1, 4.1], "rev-vdW-DF2": [4.2, 4.1, 4.1], "optB88-vdW": [4.2, 4.1, 4.1], "spread": [0.0, 0.0, 0.0]}, "notes_on_the_results": {"doubts": ["The bound molecule has a bond far longer than in the gas (Mo–C, by 22%), so it's only loosely called whole."]}}, "AlN": {"cell": "1.00 nm², 144 atoms before the gas, 1×1 k-points and 540 eV", "whole_molecule": {"held_by": "no bond or hydrogen bond, going by distances", "shortest_distances_Å": {"its O to the face's H": 2.59}, "bader_charge_of_the_bound_molecule_e": -0.03, "binding_energy_eV": {"r²SCAN+rVV10": -0.46, "rev-vdW-DF2": -0.35, "optB88-vdW": -0.53, "HSE06-D3(BJ)": -0.48, "ωB97M-V": -0.51, "spread": "0.18 eV (39%)"}, "vibrations": "calculated", "desorption": {"log10_rate_constant_per_second": {"r²SCAN+rVV10": [12.4, "at once", "at once"], "rev-vdW-DF2": ["at once", "at once", "at once"], "optB88-vdW": [11.5, 12.5, "at once"], "HSE06-D3(BJ)": [12.2, "at once", "at once"], "ωB97M-V": [11.8, 12.7, "at once"]}}}, "fastest_reaction_by_r²SCAN+rVV10_at_250_C": {"equation": "Mo(CO)₆ → Mo(CO)₅* + CO", "sort": "loss of its CO to the gas", "lengths_at_its_top_Å": {"Mo–C, parting": 3.16, "Mo–N, forming": 3.4}, "barrier_eV": {"r²SCAN+rVV10": 1.41, "rev-vdW-DF2": 1.43, "optB88-vdW": 1.35, "HSE06-D3(BJ)": 1.37, "ωB97M-V": 1.35, "spread": "0.08 eV (6%)"}, "top_eV": {"r²SCAN+rVV10": 0.95, "rev-vdW-DF2": 1.09, "optB88-vdW": 0.81, "HSE06-D3(BJ)": 0.89, "ωB97M-V": 0.84, "spread": "0.28 eV (29%)"}, "reaction_energy_with_the_by_product_in_the_gas_eV": {"r²SCAN+rVV10": 0.31, "rev-vdW-DF2": 0.46, "optB88-vdW": 0.24, "HSE06-D3(BJ)": 0.19, "ωB97M-V": 0.14, "spread": "0.32 eV (103%)"}, "desorption_barrier_of_the_by_product_eV": {"r²SCAN+rVV10": 0.19, "rev-vdW-DF2": 0.18, "optB88-vdW": 0.25, "HSE06-D3(BJ)": 0.21, "ωB97M-V": 0.2, "spread": "0.07 eV (37%)"}, "vibrations": "calculated", "log10_prefactor_per_second_at_250_C": 13.1}, "log10_rate_of_the_fastest_reaction_per_site_per_second": {"r²SCAN+rVV10": [-11.7, -9.4, -7.8], "rev-vdW-DF2": [-13.3, -10.7, -8.9], "optB88-vdW": [-10.1, -8.1, -6.7], "HSE06-D3(BJ)": [-11.0, -8.8, -7.3], "ωB97M-V": [-10.4, -8.3, -6.9], "spread": [3.2, 2.6, 2.2]}}}, "co_reactant_on_the_clean_surface": {"Mo(110)": {"cell": "1.12 nm², 64 atoms before the gas, 3×3 k-points and 510 eV", "whole_molecule": {"held_by": "2 bonds between its H and the face's Mo", "shortest_distances_Å": {"its H to the face's Mo": 1.88}, "its_most_stretched_bond": "H–H, by 17%", "bader_charge_of_the_bound_molecule_e": -0.17, "binding_energy_eV": {"r²SCAN+rVV10": -0.5, "rev-vdW-DF2": -0.4, "optB88-vdW": -0.35, "spread": "0.15 eV (30%)"}, "vibrations": "calculated", "desorption": {"log10_prefactor_per_second_at_250_C": 14.5, "log10_rate_constant_per_second": {"r²SCAN+rVV10": [9.2, 10.2, 10.9], "rev-vdW-DF2": [10.3, 11.1, 11.7], "optB88-vdW": [10.9, 11.6, 12.1], "spread": [1.7, 1.4, 1.2]}}}, "fastest_reaction_by_r²SCAN+rVV10_at_250_C": {"equation": "H₂ → H* + H*", "sort": "scission of its H–H bond", "lengths_at_its_top_Å": {"H–H, parting": 1.06}, "bader_charge_of_the_gas's_atoms_at_its_end_e": -0.98, "barrier_eV": {"r²SCAN+rVV10": 0.05, "rev-vdW-DF2": 0.07, "optB88-vdW": 0.08, "spread": "0.03 eV"}, "top_eV": {"r²SCAN+rVV10": -0.45, "rev-vdW-DF2": -0.34, "optB88-vdW": -0.27, "spread": "0.18 eV (40%)"}, "reaction_energy_eV": {"r²SCAN+rVV10": -1.62, "rev-vdW-DF2": -1.41, "optB88-vdW": -1.33, "spread": "0.29 eV (18%)"}, "vibrations": "calculated"}, "log10_rate_of_the_fastest_reaction_per_site_per_second": {"r²SCAN+rVV10": [6.3, 6.2, 6.2], "rev-vdW-DF2": [6.3, 6.2, 6.1], "optB88-vdW": [6.2, 6.2, 6.1], "spread": [0.1, 0.0, 0.1]}}}, "co_reactant_on_what_the_precursor_leaves_at_250_C": {"AlN": {"the_fragment": "It's the product of Mo(CO)₆ → Mo(CO)₅* + CO. The fragment is taken as given. By r²SCAN+rVV10 at 250 °C and 10 Pa it forms at 10^-9.4 s⁻¹ for each site. An atom that is called the face's may be the fragment's.", "cell": "1.00 nm², 155 atoms before the gas, 1×1 k-points and 540 eV", "doubts": ["Some of these results are doubtful; see the notes after them."], "whole_molecule": {"held_by": "no bond or hydrogen bond, going by distances", "shortest_distances_Å": {"its H to the face's H": 2.68}, "bader_charge_of_the_bound_molecule_e": 0.0, "binding_energy_eV": {"r²SCAN+rVV10": -0.07, "rev-vdW-DF2": -0.08, "optB88-vdW": -0.12, "HSE06-D3(BJ)": -0.09, "ωB97M-V": -0.09, "spread": "0.05 eV"}, "vibrations": "calculated", "desorption": {"log10_prefactor_per_second_at_250_C": 11.9, "log10_rate_constant_per_second": {"r²SCAN+rVV10": [12.0, 12.0, 12.0], "rev-vdW-DF2": [11.9, 11.9, 11.9], "optB88-vdW": [11.5, 11.6, 11.6], "HSE06-D3(BJ)": [11.9, 11.9, 11.9], "ωB97M-V": [11.8, 11.8, 11.8], "spread": [0.5, 0.4, 0.4]}}}, "fastest_reaction_by_r²SCAN+rVV10_at_250_C": {"equation": "Mo(CO)₅* + H₂ → Mo(CO)₅(H₂), which leaves the face", "sort": "displacement of the whole fragment from the face", "lengths_at_its_top_Å": {"Mo–N, parting": 3.64, "Mo–H, forming": 2.99}, "barrier_eV": {"r²SCAN+rVV10": 0.93, "rev-vdW-DF2": 0.89, "optB88-vdW": 0.92, "HSE06-D3(BJ)": 0.96, "ωB97M-V": 0.91, "spread": "0.07 eV (8%)"}, "top_eV": {"r²SCAN+rVV10": 0.86, "rev-vdW-DF2": 0.81, "optB88-vdW": 0.81, "HSE06-D3(BJ)": 0.87, "ωB97M-V": 0.82, "spread": "0.06 eV (7%)"}, "reaction_energy_with_the_by_product_in_the_gas_eV": {"r²SCAN+rVV10": 0.78, "rev-vdW-DF2": 0.64, "optB88-vdW": 0.88, "HSE06-D3(BJ)": 0.85, "ωB97M-V": 0.7, "spread": "0.24 eV (31%)"}, "desorption_barrier_of_the_by_product_eV": {"r²SCAN+rVV10": 0.46, "rev-vdW-DF2": 0.38, "optB88-vdW": 0.55, "HSE06-D3(BJ)": 0.51, "ωB97M-V": 0.5, "spread": "0.17 eV (37%)"}, "vibrations": "calculated", "log10_prefactor_per_second_at_250_C": 11.4}, "log10_rate_of_the_fastest_reaction_per_site_per_second": {"r²SCAN+rVV10": [-5.6, -3.5, -2.0], "rev-vdW-DF2": [-5.0, -3.0, -1.6], "optB88-vdW": [-5.0, -3.0, -1.6], "HSE06-D3(BJ)": [-5.7, -3.6, -2.1], "ωB97M-V": [-5.1, -3.1, -1.4], "spread": [0.7, 0.6, 0.7]}, "other_reactions": [{"equation": "Mo(CO)₅* + H₂ → Mo(CO)₄(H₂)* + CO", "doubts": ["Some of these results are doubtful; see the notes after them."], "r²SCAN+rVV10": {"top_eV": 1.38, "reaction_energy_with_the_by_product_in_the_gas_eV": 1.14}, "notes_on_the_results": {"doubts": ["Another proposed path, which might be lower, came to nothing in DFT.", "Its saddle is very loose, or another motion's."]}}], "notes_on_the_results": {"doubts": ["D3's coefficients for Mo switch near these structures, by a step of about 0.10 eV for each such atom, so HSE06-D3(BJ)'s values are less sure."]}}}, "comparison": {"about": "These are calculated steps on ideal slabs, and no forecast of whether or where a film grows, even where the methods agree. A rule that we built on such steps called 22 of 50 published cases of selective deposition rightly (44%), where always saying “no selectivity” gets 25. What follows comes from the same states as the rates above. The precursor's uptake is how often an empty site gains it for at least a second. Where the bound molecule stays that long, every collision is assumed to count, less any that a calculated saddle before that state turns back. Otherwise it's the collisions times the chance of its likeliest reaction that leaves its central atom there. It has a range where a product can fall back or carry that atom off, or where the whole molecule, if it ignored its neighbours, would fill most sites but leaves within a second, as the further step that uses that state up takes a second or no time. Where r²SCAN+rVV10 has a by-product leave within that second, its calculated exit is the further step, and gives no range.", "log10_of_the_precursor's_uptake_on_Mo(110)_over_that_on_AlN": {"r²SCAN+rVV10": [15.9, 13.6, 11.9], "rev-vdW-DF2": [17.5, 14.8, 13.0], "optB88-vdW": [14.3, 12.2, 10.8], "spread": [3.2, 2.6, 2.2]}, "at_250_C": "By r²SCAN+rVV10, on Mo(110) the precursor binds by 5.4 eV and stays, and is assumed to be taken up at every collision, which is an upper limit, as any barrier on its way in is left out. On Mo(110) its bound state already has a bond far longer than in the gas, and so is partly reacted. On AlN the precursor is taken up by reacting (Mo(CO)₆ → Mo(CO)₅* + CO), at about 10^-9 s⁻¹. Its calculated uptake is at least tenfold faster on Mo(110) by all 3 methods."}, "run_times": {"about": "Measured hours of all the calculations that this pair draws on, most of which other records share. A card is a GPU.", "programs": ["dft", "dft", "PET-MAD-S 1.6.0", "simple-dftd3 1.7"], "r²SCAN+rVV10": {"core_hours": 407.11}, "rev-vdW-DF2": {"core_hours": 19.24}, "optB88-vdW": {"core_hours": 18.43}, "HSE06-D3(BJ)": {"core_hours": 10.97, "card_hours": 0.02}, "ωB97M-V": {"core_hours": 39.97, "card_hours": 0.05}, "searches, and other runs": {"core_hours": 144.18, "card_hours": 0.12}}}